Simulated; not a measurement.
{"conductor": "ZrN (rock salt)", "boundary": "Σ19 (331)[1-10] symmetric tilt boundary", "disorientation_deg": 26.5, "series": ["The resistance of grain boundaries in ZrN (rock salt): symmetric tilt about [1-10]", "The resistance of the Σ19 (331)[1-10] symmetric tilt boundary in cubic conductors"], "method": "Landauer transmission at zero bias between two semi-infinite perfect crystals, from plane-wave PAW DFT in our DFT code, in r²SCAN, PBEsol and LAK (the meta-GGA of Lebeda, Aschebrock and Kümmel), all on one structure. The junction's potential comes from a slab of 96 atoms, with about 15 Å or more of each crystal, k-points that span 57 Å or more, Fermi–Dirac occupations at 300 K and no search for lower electronic states. Each crystal's potential comes from a bulk run of its own. The plane waves fade out smoothly around 510 eV in r²SCAN, 480 eV in PBEsol and 570 eV in LAK. The conductance per area, G, is averaged over the electrons' energies at 300 K, with the atoms at rest, and is summed over 355 inequivalent k-points in r²SCAN, which the program refined. With G₁ and G₂ the perfect crystals' ballistic conductances, the specific resistance is 1/G − (1/G₁ + 1/G₂)/2, a formula that takes the arriving electrons' directions to be randomised. 1 fΩ m² is 10⁻¹⁵ Ω m². In r²SCAN, PBEsol and LAK we left out the program's second self-consistent run, at 300 K and on refined k-points.", "structure_found_by": "The clean boundary is flat, ordered and at 0 K. 3,307 trials on interatomic potentials, ranked by the learned potential PET-MAD, proposed its forms, at the crystal's own composition. r²SCAN relaxed the best in a periodic bicrystal, whose boundaries are about 14 Å apart, and this is the lowest that ended soundly, or the simplest that ties with it. It was then set between two perfect crystals at r²SCAN's lattice, which were held at the offset of that bicrystal's grains, and r²SCAN relaxed the 21 Å between them again, in a slab with about 7 Å or more of each.", "tests": "On 15 ordered grain boundaries in 11 conductors, 25 Å of each crystal in the slab changed the resistance by at most 0.5%. Relaxing a region about 10 Å thicker around each of those boundaries changed its resistance by at most 2%. As a second code, SIESTA with TBtrans repeated 200 of our smaller ordered boundaries in PBEsol, on the same structures and by the same formula. Of those, 95 had a guest, and 183 were drawn at random. It gave no result on 2 more. Our DFT code's whole resistance differed from SIESTA's by a median 1.3%, and by at most 20%.", "lab_check": "We found no usable measurement of the resistance of a boundary or fault in such a compound. On elemental metals' clean boundaries this method missed its lab check, as in earlier studies, since real polycrystals resisted up to several times as much.", "doubts": ["Some of these results are doubtful; see the notes after them."], "results": {"r²SCAN": {"specific_resistance_fOhm_m2": 1.12, "conductance_per_fOhm_m2": 0.5004, "perfect_crystal's_ballistic_conductance_per_fOhm_m2": 1.14, "percent_of_channels_reflected": 56.2, "program's_estimate_of_the_k_sum's_error_in_the_conductance_percent": 0.7}, "PBEsol": {"specific_resistance_fOhm_m2": 1.11, "conductance_per_fOhm_m2": 0.5046, "perfect_crystal's_ballistic_conductance_per_fOhm_m2": 1.14, "percent_of_channels_reflected": 55.9, "program's_estimate_of_the_k_sum's_error_in_the_conductance_percent": 0.7}, "LAK": {"specific_resistance_fOhm_m2": 1.14, "conductance_per_fOhm_m2": 0.4958, "perfect_crystal's_ballistic_conductance_per_fOhm_m2": 1.14, "percent_of_channels_reflected": 56.5, "program's_estimate_of_the_k_sum's_error_in_the_conductance_percent": 0.7}}, "range_across_methods_as_percent_of_their_mean": 2.9, "resistivity_that_one_such_boundary_across_a_line_every_10_nm_would_add_uOhm_cm": {"r²SCAN": 11.2, "PBEsol": 11.1, "LAK": 11.4}, "copper_calculated_likewise": {"boundary": "Σ5 (210)[001] symmetric tilt boundary", "specific_resistance_fOhm_m2": {"r²SCAN": 0.142, "PBEsol": 0.14, "LAK": 0.146}, "this_boundary's_over_that": {"r²SCAN": 7.9, "PBEsol": 7.9, "LAK": 7.8}}, "the_boundary": {"about": "In r²SCAN, for the clean boundary in the periodic bicrystal. A bond joins unlike atoms within 2.87 Å. An atom is disturbed if its neighbours lie, as a root mean square, over a tenth of the shortest bond from their places in either grain.", "lattice_constants_A": [4.586, 4.586, 4.586], "energy_J_m2": 2.195, "excess_volume_A3_per_A2": 0.62, "repeat's_area_A2": 22.9, "the_boundary's_plane_is": "no mirror or glide plane", "disturbed_atoms_per_nm2": 43.6, "net_bonds_missing_per_nm2": 13.1, "shortest_distances_A": {"bicrystal": {"N–N": 3.03, "N–Zr": 2.13, "Zr–Zr": 2.96}, "bulk": {"N–N": 3.24, "N–Zr": 2.29, "Zr–Zr": 3.24}}}, "its_electrons": {"method": "r²SCAN", "percent_reflected_at_0.15_eV_below_the_Fermi_level_at_it_and_0.15_eV_above": [56, 56, 56], "least_and_most_Bader_charge_e": {"between_the_crystals": {"N": [-1.99, -1.77], "Zr": [1.34, 2.14]}, "in_the_lower_crystal": {"N": -1.98, "Zr": 1.98}}}, "structure": {"repeat_in_the_plane_A": [[3.2427, 0.0, 0.0], [-1.6214, 7.0673, 0.0]], "lower_crystal": {"fills_the_heights_below_A": 4.07, "vectors_A": [[-3.2427, 0.0, 0.0], [-1.6214, -7.0673, 0.0], [1.6214, 2.6038, 1.0521]], "atoms_A": [["Zr", 0.0, 4.631, 6.963], ["N", 0.0, 3.143, 10.645]]}, "atoms_between_A": [["N", 0.0, 1.662, 4.326], ["Zr", 1.621, 6.501, 4.859], ["N", 1.621, 4.268, 5.383], ["Zr", 1.621, 2.029, 5.889], ["N", 0.0, 6.863, 6.432], ["Zr", 0.0, 4.633, 6.97], ["N", 0.0, 2.394, 7.481], ["Zr", 0.0, 0.16, 7.996], ["N", 1.621, 5.015, 8.556], ["Zr", 1.621, 2.792, 9.056], ["N", 1.621, 0.543, 9.574], ["Zr", 0.0, 5.397, 10.138], ["N", 0.0, 3.136, 10.628], ["Zr", 0.0, 0.895, 11.215], ["N", 1.621, 5.805, 11.782], ["Zr", 1.621, 3.474, 12.189], ["N", 1.621, 1.278, 12.55], ["Zr", 0.0, 6.298, 13.49], ["N", 0.0, 3.984, 13.606], ["Zr", 1.621, 4.004, 15.11], ["N", 1.621, 6.21, 15.238], ["Zr", 0.0, 1.246, 16.028], ["N", 0.0, 3.549, 16.6], ["Zr", 0.0, 5.839, 16.998], ["N", 1.621, 0.982, 17.587], ["Zr", 1.621, 3.18, 18.091], ["N", 1.621, 5.414, 18.631], ["Zr", 0.0, 0.572, 19.127], ["N", 0.0, 2.814, 19.686], ["Zr", 0.0, 5.053, 20.221], ["N", 1.621, 0.213, 20.712], ["Zr", 1.621, 2.437, 21.277], ["N", 1.621, 4.664, 21.777], ["Zr", 1.621, 6.893, 22.316], ["N", 0.0, 2.062, 22.847], ["Zr", 0.0, 4.302, 23.354], ["N", 0.0, 6.534, 23.893], ["Zr", 1.621, 1.696, 24.401]], "upper_crystal": {"fills_the_heights_above_A": 24.677, "vectors_A": [[3.2427, 0.0, 0.0], [1.6214, 7.0673, 0.0], [-1.6214, -2.6038, 1.0521]], "atoms_A": [["Zr", 1.621, 2.436, 21.257], ["N", 1.621, 3.924, 24.94]]}}, "notes_on_the_results": {"doubts": ["In the transmission's longer slab r²SCAN leaves a force of 0.23 eV/Å on a relaxed atom."]}, "run_times": ["r²SCAN relaxation between two leads, in our DFT code (64 atoms): 110 s on 32 vCPUs (AMD EPYC 9755).", "r²SCAN transmission in our DFT code (96 atoms): 872 s on 32 vCPUs (AMD EPYC 9755).", "PBEsol transmission in our DFT code (96 atoms): 664 s on 32 vCPUs (AMD EPYC 9755).", "LAK transmission in our DFT code (96 atoms): 758 s on 32 vCPUs (AMD EPYC 9755)."]}